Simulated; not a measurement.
{"formula": "Ag2CuAlTe4", "space_group": "I-4", "property": "band gap", "method": {"name": "HSE06, without phonons or spin–orbit coupling", "program": "dft", "known_error": "In our tests HSE06 closed several narrow gaps, of up to 0.3 eV, and an optical one of 0.75 eV. A zero can also be false where the real crystal has a lower symmetry."}, "notes": ["The calculation keeps the crystal's symmetry, so it could miss a gap that needs orbitals or charges to order, or atoms to pair."], "caution": "The crystal's structure or ground state is in some doubt; see the notes after the results.", "structure": {"cell": {"a": 6.19, "c": 12.008}, "sites": [["Ag", "2a", 0, 0, 0], ["Ag", "2c", 0, 0.5, 0.25], ["Cu", "2b", 0, 0, 0.5], ["Al", "2d", 0, 0.5, 0.75], ["Te", "8g", 0.2284, 0.2438, 0.622]], "relaxed_in": "r²SCAN+rVV10", "starting_structure": "a calculated one from the Alexandria database"}, "values": {"band_gap_eV": 0.0, "band_gap_with_spin_orbit_eV": null}, "ground_state": {"method": "r²SCAN+rVV10", "program": "dft", "energy_above_hull_meV_per_atom": 63, "band_gap_eV": 0.0, "band_gap_with_spin_orbit_eV": 0.0, "magnetic_order": "none"}, "notes_on_the_results": {"notes": ["HSE06 with spin–orbit coupling wasn't run, since so plain a metal would have no gap with it either.", "The remaining notes are on the crystal's structure and ground state.", "Spin–orbit coupling takes the ground state's density of states at the Fermi level from 0.77 to 0.61 per eV per atom. So large a change may come from a sharp peak, and is then unreliable."]}, "run_times": {"this_property": ["HSE06 single point with band energies (8 atoms, 75 k-points, bands at 8 k-points): 35 s on 16 vCPUs (AMD EPYC).", "HSE06 single point (8 atoms, 75 k-points): 18 s on 16 vCPUs (AMD EPYC).", "Together these used 14 vCPU-minutes."]}}